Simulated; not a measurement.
{"material": "P6₃/mmc Dy(0001) on P6₃/mmc Ti₃Al(0001)", "family": "joints between two conductors", "design": {"substrate": "Ti3Al", "film": "Dy", "fit": 1}, "method": "One abrupt interface between two stoichiometric slabs in vacuum, at 0 K, with the film strained to the substrate. Indices are on the axes of each space group's standard setting. Each crystal was relaxed beforehand in r²SCAN+rVV10 in VASP. The learned potential PET-MAD ranked its faces and endings, and with D3 chose the arrangement, and but for magnetic metals and some other magnets set the film's thinning and inner displacements and each slab's far face, which DFT holds as they are. r²SCAN+rVV10 in our DFT code (PAW, 480 eV, dipole correction) relaxed up to 6 Å on each side of the interface, and the same atoms of each slab alone, for up to three pairs of endings. The values are those of the pair with the highest work of separation less the cost of its two cuts, which is the potential's less what the bare slabs gain in DFT.", "check_against_measurements": {"summary": "The works were compared with published values for 30 pairs. The 6 pairs of solid elements, whose values rest on estimated surface energies, were 0.27 J/m² off (root mean square), but the 24 of a metal on a carbide, nitride or boride, mostly measured as liquid drops and then raised by 28% (the median by which the solid metals' calculated surface energies exceed their liquids' measured surface tensions), were 1.3 J/m² too high on average, and their differences hardly beat predicting none (1.15 against 1.26 J/m²). The work functions of 41 faces, nearly all of elements, were 0.31 eV off, and 0.11 eV too low on average. Works between other compounds, and the distance, are unchecked. About a fifth of the library was added after this comparison: most of its magnets, ordered alloys and semimetals, every crystal of over 24 atoms, and those with Pr, Nd or a noble gas.", "properties": {"work of separation": {"bar": "missed, with an error in a change of 1.18 J/m², against a bar of 0.45 and 1.44 for predicting no change", "least_change_taken_as_resolved": "1.45 J/m²"}, "contact potential": {"bar": "missed, with an error in a change of 0.41 eV, against a bar of 0.30 and 0.82 for predicting no change", "least_change_taken_as_resolved": "0.45 eV"}}}, "known_limit": "Where our DFT code holds a lanthanide's 4f shell in the core, it uses pslibrary's PAW files with an added f projector. That projector was set by agreement with VASP, so a repeat in VASP isn't wholly independent.", "warnings": ["The 4f electrons of Dy are held in the core, as for a trivalent atom, by pslibrary's PAW files with an added f projector that was set by agreement with VASP.", "Nothing tests how far the two crystals would react in time, or whether this interface could be grown. Other faces, endings or oxygen contents can give very different values."], "substrate": {"formula": "Ti3Al", "space_group": "P6_3/mmc", "lattice_lengths_A": [5.74, 5.74, 4.624], "face": "(0001)", "cells_in_the_ending": 1, "outer_planes_before_relaxing": "Ti₃Al, Ti₃Al at 2.3 Å", "on_the_relaxed_bare_face": "each element's outermost atom lies at a depth of 0.0 Å for Al and 0.1 Å for Ti", "bare_work_function_eV": 4.35}, "film": {"formula": "Dy", "space_group": "P6_3/mmc", "lattice_lengths_A": [3.62, 3.62, 5.563], "face": "(0001)", "cells_in_the_ending": 1, "outer_planes_before_relaxing": "Dy, Dy at 2.8 Å", "note": "The lattice lengths are the unstrained crystal's, and the bare levels the strained film's.", "bare_work_function_eV": 3.24}, "fit": "7 cells of Dy(0001) on 3 of Ti₃Al(0001), with [1-540] along [1-100], in 85.6 Å² and 95 atoms; the film is strained by +3.8% and +3.8% in the plane and −2.4% along its normal", "values": {"work_of_separation_J_per_m2": 3.02, "shortest_distance_across_A": 2.88, "contact_potential_eV": -1.1}, "standard_errors": {}, "definitions": {"work_of_separation_J_per_m2": "The energy to part the interface into two relaxed slabs, with the film still strained.", "shortest_distance_across_A": "The shortest distance between an atom of the substrate and one of the film.", "contact_potential_eV": "The film's work function less the substrate's, on the bare faces that join."}, "search": ["the learned potential PET-MAD, with D3's dispersion, relaxed 32 placings, and has a work of separation of 2.91 J/m² for this one", "Ti₃Al ends, before relaxing and in one cell of its face, in Ti₃Al, Ti₃Al at 2.3 Å", "Dy ends, before relaxing and in one cell of its face, in Dy, Dy at 2.8 Å", "the potential has no spin, and was given Y in place of Dy"], "other_endings": [], "bonding": "shortest distance across 2.88 Å (Dy–Al, the film's atom first); contacts within 1.17 times their covalent radii and 0.7 Å of both atoms' shortest: Dy–Al 8.2 per nm² at 2.88–3.63 Å, Dy–Ti 15.2 per nm² at 2.91–3.64 Å", "structure": {"cell_A": [[0.0, 9.943, 0.0], [-8.611, -4.971, 0.0], [0.0, 0.0, 38.4]], "symbols": "Ti Ti Ti Al Ti Ti Ti Al Ti Ti Ti Al Ti Ti Ti Al Ti Ti Ti Al Ti Ti Ti Al Ti Ti Ti Al Ti Ti Ti Al Ti Ti Ti Al Ti Ti Ti Al Ti Ti Ti Al Ti Ti Ti Al Ti Ti Ti Al Ti Ti Ti Al Ti Ti Ti Al Dy Dy Dy Dy Dy Dy Dy Dy Dy Dy Dy Dy Dy Dy Dy Dy Dy Dy Dy Dy Dy Dy Dy Dy Dy Dy Dy Dy Dy Dy Dy Dy Dy Dy Dy", "substrate_atoms": 60, "positions_from_the_learned_potential_A": [[-4.22, 0.87, 7.78], [-2.87, 3.21, 7.78], [-1.53, 0.88, 7.77], [-5.74, 3.31, 7.67], [-4.32, 4.13, 10.0], [-5.74, 1.68, 10.0], [-7.15, 4.13, 10.0], [-2.87, 1.66, 10.06], [-4.28, 0.85, 12.34], [-2.87, 3.28, 12.34], [-1.46, 0.85, 12.34], [-5.74, 3.31, 12.34], [-4.33, 4.11, 14.69], [-5.78, 1.69, 14.68], [-7.15, 4.14, 14.7], [-2.87, 1.67, 14.6], [-4.3, 0.8, 16.77], [-2.93, 3.22, 16.94], [-1.49, 0.88, 16.82], [-5.76, 3.27, 17.07], [-7.09, 5.85, 7.78], [-5.74, -1.76, 7.78], [-4.4, 5.85, 7.77], [-0.0, 3.31, 7.67], [-7.2, -0.84, 10.0], [-8.61, -3.29, 10.0], [-1.41, 4.13, 10.0], [-5.74, -3.31, 10.06], [-7.15, 5.82, 12.34], [-5.74, -1.69, 12.34], [-4.34, 5.82, 12.34], [-0.0, 3.31, 12.34], [-7.2, -0.84, 14.69], [-8.58, -3.28, 14.68], [-1.4, 4.13, 14.72], [-5.73, 6.61, 14.66], [-7.13, -4.11, 17.03], [-5.66, -1.72, 16.88], [-4.26, 5.81, 16.97], [-0.02, 3.3, 17.06], [-1.35, 5.85, 7.78], [-0.0, 8.18, 7.78], [-7.27, 0.88, 7.77], [-2.87, 8.28, 7.67], [-1.45, 9.1, 10.0], [-2.87, 6.66, 10.0], [-4.28, -0.84, 10.0], [-8.61, 1.66, 10.06], [-1.41, 5.82, 12.34], [-8.61, 3.28, 12.34], [-7.21, 0.85, 12.34], [-2.87, 8.29, 12.34], [-1.44, -0.82, 14.61], [-2.85, 6.63, 14.66], [-4.29, -0.85, 14.62], [-0.0, 6.63, 14.66], [-1.38, 5.89, 17.02], [-0.01, 8.32, 16.9], [-7.21, 0.81, 16.98], [-2.83, -1.6, 16.81], [-4.34, 1.41, 30.73], [-2.29, 2.13, 28.05], [-4.34, 1.42, 25.26], [-2.29, 2.12, 22.47], [-4.35, 1.45, 19.6], [-6.8, -1.43, 30.73], [-4.75, -0.71, 28.05], [-6.8, -1.42, 25.26], [-4.74, -0.71, 22.47], [-6.79, -1.42, 19.63], [-3.11, 7.81, 30.73], [-1.06, 8.52, 28.05], [-3.11, 7.82, 25.26], [-1.06, 8.52, 22.47], [-3.16, 7.77, 19.63], [-0.65, 0.7, 30.73], [-7.21, -3.55, 28.05], [-0.65, 0.71, 25.26], [-7.23, -3.53, 22.47], [-0.68, 0.7, 19.64], [-5.57, 4.96, 30.73], [-3.52, 5.68, 28.05], [-5.57, 4.97, 25.26], [-3.52, 5.68, 22.5], [-5.56, 4.99, 19.7], [-1.88, 4.25, 30.73], [-8.44, -0.0, 28.05], [-1.88, 4.26, 25.26], [-8.44, -0.0, 22.47], [-1.85, 4.27, 19.65], [-8.03, 2.12, 30.73], [-5.98, 2.84, 28.05], [-8.03, 2.13, 25.26], [-5.97, 2.83, 22.48], [-8.0, 2.17, 19.63]], "relaxed_positions_A": [[-4.22, 0.87, 7.78], [-2.87, 3.21, 7.78], [-1.53, 0.88, 7.77], [-5.74, 3.31, 7.67], [-4.32, 4.13, 10.0], [-5.74, 1.68, 10.0], [-7.15, 4.13, 10.0], [-2.87, 1.66, 10.06], [-4.28, 0.85, 12.34], [-2.87, 3.28, 12.34], [-1.46, 0.85, 12.34], [-5.74, 3.31, 12.34], [-4.33, 4.1, 14.7], [-5.78, 1.68, 14.68], [-7.15, 4.14, 14.7], [-2.88, 1.66, 14.61], [-4.34, 0.77, 16.8], [-2.92, 3.22, 16.95], [-1.52, 0.84, 16.84], [-5.77, 3.26, 17.08], [-7.09, 5.85, 7.78], [-5.74, -1.76, 7.78], [-4.4, 5.85, 7.77], [-0.0, 3.31, 7.67], [-7.2, -0.84, 10.0], [-8.61, -3.29, 10.0], [-1.41, 4.13, 10.0], [-5.74, -3.31, 10.06], [-7.15, 5.82, 12.34], [-5.74, -1.69, 12.34], [-4.34, 5.82, 12.34], [0.0, 3.31, 12.34], [-7.2, -0.86, 14.7], [-8.6, -3.29, 14.69], [-1.41, 4.11, 14.7], [-5.74, 6.6, 14.65], [-7.14, -4.15, 17.0], [-5.7, -1.75, 16.9], [-4.27, 5.8, 16.93], [-0.02, 3.28, 17.07], [-1.35, 5.85, 7.78], [-0.0, 8.18, 7.78], [-7.27, 0.88, 7.77], [-2.87, 8.28, 7.67], [-1.45, 9.1, 10.0], [-2.87, 6.66, 10.0], [-4.28, -0.84, 10.0], [-8.61, 1.66, 10.06], [-1.41, 5.82, 12.34], [-8.61, 3.28, 12.34], [-7.21, 0.85, 12.34], [-2.87, 8.29, 12.34], [-1.46, -0.83, 14.62], [-2.86, 6.62, 14.63], [-4.31, -0.87, 14.62], [-0.01, 6.62, 14.66], [-1.4, 5.86, 16.95], [-0.02, 8.31, 16.9], [-7.22, 0.82, 16.95], [-2.86, -1.64, 16.79], [-4.28, 1.49, 30.57], [-2.23, 2.2, 27.89], [-4.28, 1.5, 25.1], [-2.24, 2.19, 22.39], [-4.25, 1.54, 19.61], [-6.74, -1.35, 30.57], [-4.69, -0.64, 27.89], [-6.74, -1.34, 25.1], [-4.69, -0.63, 22.39], [-6.71, -1.33, 19.66], [-3.05, 7.88, 30.57], [-1.0, 8.6, 27.89], [-3.05, 7.89, 25.1], [-0.98, 8.58, 22.39], [-3.05, 7.87, 19.63], [-0.59, 0.78, 30.57], [-7.15, -3.48, 27.89], [-0.59, 0.79, 25.1], [-7.16, -3.48, 22.39], [-0.59, 0.8, 19.66], [-5.51, 5.04, 30.57], [-3.46, 5.76, 27.89], [-5.51, 5.05, 25.1], [-3.48, 5.76, 22.41], [-5.52, 5.09, 19.64], [-1.82, 4.33, 30.57], [-8.38, 0.07, 27.89], [-1.82, 4.34, 25.1], [-8.38, 0.09, 22.37], [-1.82, 4.39, 19.64], [-7.97, 2.2, 30.57], [-5.92, 2.91, 27.89], [-7.97, 2.21, 25.1], [-5.91, 2.91, 22.35], [-7.89, 2.24, 19.59]], "largest_force_eV_per_A": 0.047}, "run_times": ["structure search with the learned potential PET-MAD and D3 (95 atoms): 72 s on 16 vCPUs (Intel Xeon).", "r²SCAN+rVV10 relaxation of a slab in our DFT code, 2 runs (60 to 95 atoms): 133 to 728 s each on 16 vCPUs (AMD EPYC, Intel Xeon).", "r²SCAN+rVV10 single point of a slab in our DFT code, 2 runs (60 to 95 atoms): 53 to 502 s each on 16 vCPUs (AMD EPYC).", "r²SCAN+rVV10 relaxation of a slab in our DFT code (35 atoms): 112 s on 16 vCPUs (AMD EPYC).", "r²SCAN+rVV10 single point of a slab in our DFT code (35 atoms): 140 s on 16 vCPUs (AMD EPYC)."]}